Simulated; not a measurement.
{"formula": "Cs2Sc2UTe6", "space_group": "C2/m", "property": "effective masses", "method": {"name": "r²SCAN+rVV10 without spin–orbit coupling or phonons, as the bare bands' conductivity masses, averaged over each edge's carriers at 300 K", "program": "The DFT code and BoltzTraP2 26.3.1"}, "notes": ["A carrier's mass is the harmonic mean over directions.", "The distance to the next band is the least at one k-point, among the states within 0.1 eV of the edge.", "The masses are averaged over magnetic domains.", "The moments are held in their order, which a real crystal may have lost at 300 K. Another order, even of nearly the same energy, can halve or double a heavy mass.", "Values are capped at 50 mₑ. A heavier mass is only rough, and the interpolation's noise can make it far too light.", "In reality an actinide's 5f bands are much changed by spin–orbit coupling and by correlation, which are left out, so the figures for any edge that is made of them are only a rough guide.", "The remaining notes are on the crystal's structure and ground state.", "A partly filled 5f shell has several states in r²SCAN, and a calculation can end in one that is up to 0.1 eV per atom above the lowest, with another gap and another ranking of the magnetic orders.", "The ground state's moments on uranium are the spins alone, without the orbital moments that spin–orbit coupling brings. The real moments on uranium, and their order, may be quite different, or they may vanish.", "Spin–orbit coupling, which is left out, splits the 5f bands of uranium, and may change the band gap markedly.", "With moments on an open 5f shell, the gap in r²SCAN+rVV10 was typically one to two thirds of HSE06's in our tests, both without spin–orbit coupling, which may narrow them.", "r²SCAN+rVV10 can choose the wrong magnetic order, or give one to a crystal that really has none."], "caution": "Some of these results are doubtful; see the notes after them.", "values": {"electron_mass_mₑ": 7.0, "electron_masses_by_direction_mₑ": {"along a": 3.8, "along b": 6.0, "normal to the ab plane": "over 50"}, "electron_density_of_states_mass_mₑ": 7.5, "effective_density_of_conduction_states_at_300_K_per_cm3": 5.1e+20, "distance_to_the_next_conduction_band_of_its_spin_eV": 0.06, "hole_mass_mₑ": 0.78, "hole_masses_by_direction_mₑ": {"along a": 0.38, "along b": 0.85, "normal to the ab plane": 26}, "hole_density_of_states_mass_mₑ": 1.3, "effective_density_of_valence_states_at_300_K_per_cm3": 3.7e+19, "distance_to_the_next_valence_band_of_its_spin_eV": 0.2}, "structure": {"cell": {"a": 7.45, "b": 12.844, "c": 9.339, "beta": 104.75}, "sites": [["Cs", "4g", 0, 0.1638, 0], ["Sc", "4h", 0, 0.3331, 0.5], ["U", "2c", 0, 0, 0.5], ["Te", "4i", 0.2881, 0, 0.3149], ["Te", "8j", 0.2341, 0.1706, 0.685]], "relaxed_in": "r²SCAN+rVV10", "starting_structure": "a calculated one from the Alexandria database"}, "ground_state": {"method": "r²SCAN+rVV10", "program": "dft", "energy_above_hull_meV_per_atom": 8, "magnetic_order": "antiferromagnetic", "kind_of_order_is_decided_in_this_method": false}, "notes_on_the_results": {"notes": ["Those differ slightly, which adds to the error of any difference between the runs, and can by itself fail a check.", "Electrons: 3.80 mₑ along a, 6.05 along b and 1100 normal to the ab plane, with a harmonic mean of 6.99. Their density-of-states mass, with all bands and valleys, is 7.46 mₑ. At the edge's own wavevector, the next band of its spin lies 0.18 eV higher. Among the states within 0.1 eV of the edge, that vertical distance falls to about 0.06 eV.", "The gap of these bands, 0.59 eV, is well under HSE06's, 1.59, so their edges may be other states than the real ones, or have other shapes.", "The magnetic cell is twice as large as the crystal's primitive cell. That folds the bands, so the next band can be the same one, brought from another wavevector.", "The remaining notes are on the crystal's structure and ground state.", "The magnetic order is undecided, since the orders that were compared may have ended in different structures or states."], "on_the_method": {"known_error": "We have no test on magnets or on bands as narrow as its electrons', whose masses depend strongly on the functional, and whose real carriers often hop as small polarons."}}, "run_times": {"this_property": ["r²SCAN+rVV10 single point with band energies, 2 runs (22 atoms, 48 k-points, bands at 37 k-points, spin-polarised): 3.2 to 3.8 min each on 16 vCPUs (Intel Xeon).", "r²SCAN+rVV10 single point with band energies, 7 runs (22 atoms, 48 k-points, spin-polarised): from 10 min (bands at 264 k-points) to 26 min (bands at 320 k-points) on 16 vCPUs, summing to 1.9 h.", "BoltzTraP2, band interpolation and Boltzmann transport (22 atoms, 10 bands, 564 irreducible k-points): 24 s on 4 vCPUs (AMD EPYC).", "Together these used 32 vCPU-hours."]}}